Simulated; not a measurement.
{"formula": "SbP5O14", "space_group": "Pnma", "property": "point defect", "of": {"defect": "Eu on Sb's site"}, "method": {"name": "r²SCAN supercell at one k-point, searched from several starting structures in PBEsol, corrected for its size, and set against HSE06's band edges", "program": "VASP 6.6.1, with our DFT code for the band edges and the permittivity, and pydefect 0.10.1 for the correction", "known_error": "Levels of a 4f shell weren't checked against measurement, but in r²SCAN Eu's lay 1.1 and 2.9 eV nearer the valence band, in two crystals, than an empirical model of spectra puts them; formation energies were 0.5 eV off for Schottky and Frenkel pairs, nearly all in halides, and a like calculation of neutral oxygen vacancies was 0.8 eV off."}, "notes": ["Charges from +6 to −2 were calculated, in a supercell of 80 atoms whose images lie 8.7 Å apart. There, at one mean-value k-point, away from Γ, VASP relaxed 37 defect structures with PBEsol, and then, with r²SCAN, the best at each charge that the defect held. A relaxation stops, often at its first step in the second functional, once it is predicted to gain under 4 meV more in the first or 8 meV in the second, and that gain is counted. One that runs out of steps may have up to 50 meV left. The size correction (after Kumagai and Oba) uses a static permittivity of 11 to 21 by axis.", "The band edges are HSE06's, by our DFT code, 6.3 eV apart. Aligned by the mean electrostatic potential, HSE06's valence-band top lies 0.61 eV below r²SCAN's, and its conduction-band bottom 0.30 eV above r²SCAN's, whose gap is 5.41 eV with the supercell's settings. These values leave out spin–orbit coupling, which narrows the ground state's gap by 0.14 eV. Unless it is said below, a deep level stays put while those edges move, so its depth changes by that edge's shift.", "Each charge's spin was set by Hund's rule. An electron that might trap itself beside it wasn't sought. Only the nearest neighbours are listed, so longer bonds may be left out.", "The remaining notes are on the crystal's structure and ground state.", "The gap in r²SCAN is typically 20 to 30% too narrow, by our tests.", "With spin–orbit coupling a gap in r²SCAN is usually too narrow, so it needn't be nearer the real one than the gap without."], "caution": "Some of these results are doubtful; see the notes after them.", "values": {"stable_charges": null, "transition_levels": null, "formation_energy_with_fermi_level_at_valence_band_top_eV": null, "formation_energy_with_fermi_level_in_mid_gap_eV": null}, "structure": {"cell": {"a": 8.739, "b": 12.884, "c": 9.117}, "sites": [["Sb", "4c", 0.0207, 0.25, 0.083], ["P", "4c", 0.435, 0.25, 0.0056], ["P", "8d", 0.0029, 0.582, 0.2999], ["P", "8d", 0.248, 0.5652, 0.7721], ["O", "4c", 0.2768, 0.25, 0.9492], ["O", "4c", 0.4707, 0.25, 0.165], ["O", "8d", 0.0059, 0.6305, 0.156], ["O", "8d", 0.0296, 0.1536, 0.5641], ["O", "8d", 0.1248, 0.5026, 0.6755], ["O", "8d", 0.1511, 0.1161, 0.1617], ["O", "8d", 0.1559, 0.526, 0.3491], ["O", "8d", 0.1737, 0.6259, 0.8893]], "relaxed_in": "r²SCAN", "starting_structure": "a guess, made by putting other elements into another crystal's structure, and relaxing or resizing it with learned potentials"}, "ground_state": {"method": "r²SCAN", "program": "our DFT code", "energy_above_hull_meV_per_atom": 0, "magnetic_order": "none"}, "notes_on_the_results": {"notes": ["The defect's levels aren't settled, since at a charge of +1 and −2 a run didn't finish or didn't settle, and at a charge of +5 and +4 the whole cell rearranged. Started from the same rearrangement, the perfect supercell gains nothing that matters in PBEsol, so the rearrangement is the defect's own, and reaches too far for this cell.", "The study goes on without counting those runs of the defect, so none of the numbers below is settled. That leaves no calculated state at a charge of +5, +4 and −2, though one there may be stable. It may lie far lower, so any formation energy below may be far too high, and any charge beyond those that were calculated is a guess. As the Fermi level rises through the gap, the defect's charge goes from +3 to 0, then −1. (+3/0) lies 0.97 eV above the valence-band top and 5.35 eV below the conduction-band bottom. It takes more than one electron at once (negative U), and there the charge +2 lies 0.89 eV higher and +1 lies 0.82 eV higher. (0/−1) lies 3.99 eV above the valence-band top and 2.34 eV below the conduction-band bottom.", "At a charge of 0, with six unpaired electrons and 99% of the atoms' spin on one Eu, it has 8 O at 2.31 to 2.57 Å, where Sb had 6 O at 2.19 to 2.55 Å. At a charge of −1, with seven unpaired electrons and 99% of the atoms' spin on one Eu, it has 8 O at 2.40 to 2.65 Å, where Sb had 7 O at 2.19 to 2.68 Å, and lies 0.3 Å off the site. At a charge of +3, with seven unpaired electrons and 86% of the atoms' spin on one Eu, it has 8 O at 2.34 to 2.76 Å, where Sb had 8 O at 2.19 to 2.68 Å, and lies 0.3 Å off the site.", "Formation energy, not settled: −0.03 eV with the Fermi level in mid-gap (−2.94 eV at the valence-band top and −2.37 eV at the conduction-band bottom), under the conditions of growth that favour the defect most, with chemical potentials, counted from the elements at 0 K, of −7.25 eV for Eu and −0.53 eV for Sb, in equilibrium with solid EuP₅O₁₄ from the Materials Project. Where the energy is below zero, the defect would form until it had moved the Fermi level.", "At a charge of −1 the defect can capture a hole from the valence-band top, which frees 3.99 eV. Its luminescence isn't settled, since its levels aren't, so these numbers are only for information. The atoms then move, by 2.4 amu^½ Å in mass-weighted distance, and give 0.74 eV to phonons, so the emission peaks at 3.25 eV. Of that relaxation, 0.47 eV is the correction for the cell's size, mostly for the ions' polarisation beyond it. The motion and its forces are only those within the cell. By the forces that set off that motion, the phonons' mean energy is 85 meV, and so the Huang–Rhys factor is 8.7. That makes the band 0.59 eV wide at half its height in the cold, and 0.61 eV at 300 K. The two states' parabolas cross 3.6 eV up, which is the classical barrier to capture without light. Any error in HSE06's gap passes into these energies.", "At a charge of +6, +1 and 0 at least one starting structure didn't settle, or rearranged the whole cell, and is left out. Where Eu has a partly filled d or f shell, its levels are less sure, since r²SCAN misplaces such a shell. Spin–orbit coupling is left out, though it is strong in the f shell of Eu.", "These further numbers aren't settled. States at a charge of +5 and +4 aren't counted, since the whole cell rearranged. If they are counted, then by r²SCAN's own states, at +5, +4, +3, +2, +1, 0 and −1, (+5/+4) lies 0.42 eV above the valence-band top, and (+4/0) lies 1.07 eV above the valence-band top. A carrier in a wide orbital is counted from its band edge there, and moves with it from r²SCAN to HSE06. The energy of so spread a hole depends on the cell. At its one k-point, the perfect crystal's highest filled level lies 0.03 eV below the valence-band top.", "The remaining notes are on the crystal's structure and ground state.", "The ground state's band edges weren't searched for again with spin–orbit coupling, so its gap with that may be too wide."]}, "run_times": {"this_property": ["Our DFT code, r²SCAN single point (80 atoms, 12 k-points): 10 s on 16 vCPUs (AMD EPYC).", "Our DFT code, HSE06 single point with band energies (80 atoms, 4 k-points, bands at 2 k-points): 5.6 min on 32 vCPUs (Intel Xeon).", "Our DFT code, r²SCAN single point with band energies (80 atoms, 24 k-points, bands at 4 k-points): 55 s on 16 vCPUs (Intel Xeon).", "Our DFT code, r²SCAN DFPT Γ-point phonons, permittivity and Born charges with their ground state (80 atoms, 12 k-points, further k-points of its own for the field's response): 4.3 min on 16 vCPUs (AMD EPYC).", "pydefect, finite-size charge corrections, 38 runs: 1 to 4 s each on 4 vCPUs, summing to 93 s.", "Its runs, timed or not, include those on the perfect crystal, and any on an element, but not those behind its hull of competing phases."]}}